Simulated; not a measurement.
{"formula": "SrCa2RhO6", "space_group": "P2_1/c", "property": "band gap and magnetic moments under pressure", "method": {"name": "r²SCAN, from cells of slightly less and more volume with the shape and atoms relaxed, at 0 K", "program": "dft", "known_error": "In our tests of r²SCAN on nine mostly stiff crystals without moments, the gap's dE/d ln V was on average 1.0 eV from the measured one and its dE/dP 7 meV per GPa, though a soft crystal's error per GPa can be many times that, and those tests say nothing of a magnet's slopes."}, "notes": ["The remaining notes are on the crystal's structure and ground state.", "r²SCAN can choose the wrong magnetic order, or give one to a crystal that really has none."], "caution": "Some of these results are doubtful; see the notes after them.", "values": {"gap_slope_with_pressure_meV_per_GPa": 3.4, "gap_slope_with_log_volume_eV": -0.36, "least_direct_gap_slope_with_log_volume_eV": -0.36, "log_moment_slope_with_log_volume": 0.12, "hydrostatic_bulk_modulus_GPa": 105}, "structure": {"cell": {"a": 5.547, "b": 6.015, "c": 9.762, "beta": 123.75}, "sites": [["Sr", "2a", 0, 0, 0], ["Ca", "4e", 0.2172, 0.0513, 0.7293], ["Rh", "2d", 0.5, 0, 0.5], ["O", "4e", 0.1741, 0.1616, 0.4634], ["O", "4e", 0.2505, 0.7394, 0.4045], ["O", "4e", 0.4099, 0.0889, 0.285]], "relaxed_in": "r²SCAN", "starting_structure": "a calculated one from the Alexandria database"}, "ground_state": {"method": "r²SCAN", "program": "dft", "energy_above_hull_meV_per_atom": 89, "band_gap_eV": 0.71, "magnetic_order": "antiferromagnetic"}, "notes_on_the_results": {"notes": ["With 2% less and more volume (steps of 0.02 in ln V), and the shape and atoms relaxed, in the same magnetic order, the pressure changes by +2.20 and −2.00 GPa, which is a bulk modulus of 105 GPa. Each 1% of volume changes a by 0.26%, b by 0.27% and c by 0.43%, and the angles too.", "The r²SCAN gap changes by +6 meV when squeezed and by −8 meV when stretched, so dE/d ln V is −0.36 eV and dE/dP is 3.4 meV per GPa.", "The gap stays direct, so the least direct gap has nearly the same slope.", "The integral of the spin density's size, which is 0.29 μB per atom, changes by −0.25% when squeezed and by +0.25% when stretched, so d ln m/d ln V is 0.12.", "A slope of under 1 eV in the volume is within the method's error, so even its sign is unsure.", "The remaining notes are on the crystal's structure and ground state.", "Without a U, the gap in r²SCAN of a compound with moments on an open d shell can be several times too narrow.", "The ground state leaves out spin–orbit coupling, which is strong on Rh, and can change or remove the moments, and with them the order and any gap."]}, "run_times": {"this_property": ["r²SCAN relaxation in a fixed cell, 7 runs (40 atoms, 72 k-points, spin-polarised): from 37 s (2 steps) to 81 s (4 steps) on 16 vCPUs (AMD EPYC), summing to 7.3 min.", "r²SCAN single point with band energies, 3 runs (40 atoms, 72 k-points, bands at 35 k-points, spin-polarised): 46 to 73 s each on 16 vCPUs (AMD EPYC), summing to 2.8 min.", "Together these used 2.7 vCPU-hours."]}}